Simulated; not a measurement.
{"formula": "KC8", "space_group": "Fddd", "property": "relaxed structure and formation energy", "method": {"name": "r²SCAN", "program": "dft", "known_error": "On alloys and other crystals with few anions or none in our tests, it missed measured formation enthalpies by 0.05 eV per atom and volumes by 1.5% on average. Its competing phases and elements may have used one too. Put on one zero, their energies agreed within 0.13 meV per atom in nine of ten, but about one magnetic run in fifty ended in another state."}, "notes": ["A learned potential took the relaxation's first steps, and DFT finished it. No distortion of lower symmetry was looked for, except any that an order of spins or orbitals brings, so the crystal may be unstable against one.", "The hull is built from a list of measured and predicted phases of these elements, in the same method. Most of those were relaxed by a learned potential and then loosely by DFT, which in a few left the potential's cell as it was.", "The states at the Fermi level are averaged over about 0.1 eV.", "A label such as C1 counts that element's sites, in the structure's order.", "The formation energy is relative to bcc K and graphite."], "structure": {"origin_choice": 2, "cell": {"a": 4.952, "b": 8.578, "c": 21.233}, "sites": [["K", "8a", 0.125, 0.125, 0.125], ["C", "32h", 0.1249, 0.2917, 0.5012], ["C", "32h", 0.1248, 0.2917, 1]], "relaxed_in": "r²SCAN", "before_relaxation": {"source": "a calculated one from the Materials Project", "space_group": "Fddd", "origin_choice": 2, "cell": {"a": 4.956, "b": 8.582, "c": 21.064}, "sites": [["K", "8a", 0.125, 0.125, 0.125], ["C", "32h", 0.1243, 0.2917, 0.5012], ["C", "32h", 0.1242, 0.2918, 1]]}}, "values": {"formation_energy_eV_per_atom": -0.052, "energy_above_hull_meV_per_atom": 0, "cohesive_energy_eV_per_atom": 6.91, "band_gap_eV": 0.0, "states_at_fermi_level_per_eV_per_atom": 0.2, "unenhanced_sommerfeld_coefficient_mJ_per_K2_per_mol_of_atoms": 0.48, "density_g_per_cm3": 1.99, "volume_Å3_per_atom": 12.53, "magnetic_order": "none", "dimensions_of_bonding": 3, "is_polar": false, "nearest_neighbours_Å": {"C–C": 1.43, "K–C": 3.01}, "neighbours": {"K": "12 C (4 at 3.01, 4 at 3.02 and 4 at 3.04 Å)", "C1": "3 C at 1.43 Å and 1 K at 3.04 Å", "C2": "3 C at 1.43 Å and 2 K at 3.01 and 3.02 Å"}, "lowest_mixture_of_other_formulas": [{"formula": "KC6", "space_group": "P6/mmm", "share_of_atoms": 0.518, "formation_energy_eV_per_atom": -0.042, "structure_is_by_analogy": true}, {"formula": "KC12", "space_group": "P6/mmm", "share_of_atoms": 0.481, "formation_energy_eV_per_atom": -0.023, "structure_is_by_analogy": true}], "energy_above_that_mixture_meV_per_atom": -19}, "measured": ["The measured highest Raman-active phonon that isn't an LO mode is 1510 cm⁻¹, a mode that nonadiabatic effects shift, at room temperature, by Raman spectroscopy, on an intercalated graphite flake (Chacón-Torres et al., arXiv:1204.5971, 2012).", "The measured superconducting critical temperature is 0.14 K (quoted by Murányi et al., arXiv:0706.3609, 2007).", "Measured: Sommerfeld coefficient 0.697 mJ/(K²·mol of atoms) (low-temperature specific heat).", "Measured: band gap 0 eV (a metal, no gap).", "Measured: formation enthalpy -32.5 kJ/mol (from graphite and excess metal).", "Measured: formation enthalpy -7.8 kcal/mol (298 K)."], "notes_on_the_results": {"notes": ["Another structure of this formula, one built by analogy with a form of CsC₈, in space group P6/mmm, lies 3 meV per atom above the crystal, which counts as a tie, and has nearly the same volume.", "The relaxed crystal is itself among the listed phases, one from the Materials Project, and the Materials Project or the COD lists a sample in its space group.", "No moments survive from a start with parallel spins."]}, "run_times": {"relaxation_and_ground_state": ["r²SCAN single point, 2 runs (18 atoms): 10 s (160 k-points, light settings) and 14 s (48 k-points, spin-polarised) on 4 vCPUs (AMD EPYC).", "r²SCAN single point, 2 runs (18 atoms): 9 s (400 k-points) and 10 s (160 k-points, spin-polarised, light settings) on 16 vCPUs (AMD EPYC).", "r²SCAN relaxation (18 atoms, 243 k-points, 6 steps): 12 s on 16 vCPUs (AMD EPYC).", "r²SCAN single point with band energies (18 atoms, 225 k-points, bands at 176 k-points): 13 s on 16 vCPUs (AMD EPYC).", "Together these used 13 vCPU-minutes."]}}